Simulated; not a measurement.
{"formula": "Ce(OH)2Cl", "space_group": "P2_1/m", "property": "relaxed structure and formation energy", "method": {"name": "r²SCAN+U (U = 1 eV on Ce)", "program": "dft", "known_error": "On oxides and halides of Ce and uranium in our tests, it missed measured formation enthalpies by 0.04 eV per atom on average."}, "notes": ["A learned potential took the relaxation's first steps, and DFT finished it. No distortion of lower symmetry was looked for, except any that an order of spins or orbitals brings, so the crystal may be unstable against one.", "The hull is built from a list of measured and predicted phases of these elements, in the same method. Most of those were relaxed by a learned potential and then loosely by DFT, which in a few left the potential's cell as it was.", "The energies of the metals with a U, and of O₂, F₂ and Cl₂, each have a shift that is fitted to measured formation enthalpies.", "The formation energy leaves out zero-point energy, which matters with so much hydrogen.", "A label such as O1 counts that element's sites, in the structure's order.", "The formation energy is relative to Ce's fitted energy, O₂'s fitted energy, H₂ molecules and Cl₂'s fitted energy.", "The electrons with a U may settle in several states, and this is the lowest that a search found in this cell. The moment on Ce is the spin alone, without the orbital moment, which opposes the spin and is usually larger.", "In our tests on UO₂, CeO₂ and CeF₃, the gap in r²SCAN+U was about 1 to 3 eV too narrow (against the measured gaps in Chen and Kaltsoyannis, J. Phys. Chem. C 126, 11426, 2022; Lukens et al., Chemical Science, 2023; and Itoh et al., Journal of Luminescence, 2009).", "r²SCAN+U can choose the wrong magnetic order, or give one to a crystal that really has none."], "caution": "Some of these results are doubtful; see the notes after them.", "structure": {"cell": {"a": 6.321, "b": 3.945, "c": 6.857, "beta": 113.14}, "sites": [["Ce", "2e", 0.1909, 0.25, 0.3696], ["O", "2e", 0.0715, 0.25, 0.6659], ["O", "2e", 0.6012, 0.25, 0.4163], ["H", "2e", 0.1926, 0.25, 0.8064], ["H", "2e", 0.6103, 0.25, 0.2789], ["Cl", "2e", 0.7459, 0.25, 0.9435]], "relaxed_in": "r²SCAN+U (U = 1 eV on Ce)", "before_relaxation": {"source": "a calculated one, made by putting other elements into a structure from the Materials Project or the Crystallography Open Database and relaxing it with the learned potential PET-OMat", "space_group": "P2_1/m", "cell": {"a": 6.359, "b": 3.958, "c": 6.882, "beta": 112.61}, "sites": [["Ce", "2e", 0.1911, 0.25, 0.3685], ["O", "2e", 0.0714, 0.25, 0.6656], ["O", "2e", 0.6002, 0.25, 0.4163], ["H", "2e", 0.1925, 0.25, 0.806], ["H", "2e", 0.6104, 0.25, 0.2784], ["Cl", "2e", 0.7494, 0.25, 0.9443]]}}, "values": {"formation_energy_eV_per_atom": -2.346, "energy_above_hull_meV_per_atom": 0, "band_gap_eV": 1.91, "gap_is_direct": true, "least_direct_gap_eV": 1.91, "density_g_per_cm3": 4.43, "volume_Å3_per_atom": 13.1, "magnetic_order": "ferromagnetic", "kind_of_order_is_decided_in_this_method": false, "net_moment_μB_per_formula_unit": 1.0, "dimensions_of_bonding": 3, "is_polar": false, "nearest_neighbours_Å": {"O–H": 0.97, "Ce–O": 2.43, "H–Cl": 2.54}, "neighbours": {"Ce": "6 O at 2.43 to 2.53 Å and 3 Cl (2 at 3.06 and 1 at 3.16 Å)", "O1": "1 H at 0.97 Å and 3 Ce (1 at 2.43 and 2 at 2.53 Å)", "O2": "1 H at 0.97 Å and 3 Ce (1 at 2.49 and 2 at 2.50 Å)", "H1": "1 O at 0.97 Å, facing 2 Cl at 2.54 Å (O–H···Cl 122°)", "H2": "1 O at 0.97 Å, facing 1 Cl at 2.75 Å (O–H···Cl 167°)", "Cl": "2 H at 2.54 Å (bonded to other atoms) and 3 Ce (2 at 3.06 and 1 at 3.16 Å)"}, "shortest_distances_of_other_pairs_Å": {"Ce–Ce": 3.94}, "lowest_mixture_of_other_formulas": [{"formula": "H2O", "space_group": "Cmc2_1", "share_of_atoms": 0.5, "formation_energy_eV_per_atom": -1.094, "structure_is_from": "the Materials Project"}, {"formula": "CeOCl", "space_group": "P4/nmm", "share_of_atoms": 0.5, "formation_energy_eV_per_atom": -3.513, "structure_is_from": "the Materials Project"}], "energy_above_that_mixture_meV_per_atom": -42}, "notes_on_the_results": {"notes": ["The lowest orders that were compared lie within 1 meV per magnetic atom of each other, so in this method the crystal would order only below about 10 K, if at all, unless other pairs of spins couple more strongly.", "Through its 6 O and 3 Cl, Ce shares faces with 2 Ce, and edges with 6 Ce.", "Another structure of this formula, one built by analogy with a form of SmO₂H₂Cl, in space group Pnma, lies 4 meV per atom above the crystal, which counts as a tie, and has nearly the same volume.", "The relaxed crystal is itself among the listed phases, one built by analogy with a form of NdO₂H₂Cl.", "The magnetic order is undecided, since the lowest states are too close to rank with confidence.", "The gap depends on the order: in r²SCAN+U and on the same k-points, another state, with opposed spins and no net moment, has a gap that is 0.08 eV wider.", "Occupations of the f shells' natural orbitals, out of 1 for each spin, with U = 1 eV on Ce: Ce, majority 0.99, 0.03, 0.02 × 2, 0.01 × 3 and minority 0.02 × 2, 0.01 × 4, 0.00.", "The band gap is direct, at a point near k = (0.26, 0, −0.51). Both edges of the gap belong to the majority spin. The valence bands are as high at the zone-boundary point k = (0.5, 0, −0.5), to within 0.01 eV. The conduction bands are as low at the zone-boundary point k = (0, 0, 0.5), to within 0.01 eV. Here k is in the reciprocal axes of the conventional cell."]}, "run_times": {"relaxation_and_ground_state": ["r²SCAN+U single point, 19 runs: from 15 s (12 atoms, 40 k-points, light settings) to 86 s (24 atoms, 24 k-points, spin-polarised, light settings) on 4 vCPUs (Intel Xeon), summing to 13 min.", "r²SCAN+U single point, 6 runs (spin-polarised): from 12 s (24 atoms, 20 k-points, light settings) to 67 s (12 atoms, 240 k-points) on 16 vCPUs (Intel Xeon), summing to 2.7 min.", "r²SCAN+U search for the lowest filling of the orbitals, 2 runs (12 atoms, 16 k-points, spin-polarised, light settings): 46 s to 4.1 min each on 4 vCPUs (Intel Xeon).", "r²SCAN+U relaxation (12 atoms, 54 k-points, spin-polarised, 11 steps): 98 s on 16 vCPUs (Intel Xeon).", "r²SCAN+U single point with band energies, 2 runs (12 atoms, 240 k-points, spin-polarised): 35 s (bands at 138 k-points) and 39 s (bands at 41 k-points) on 16 vCPUs (Intel Xeon).", "Together these used 2.7 vCPU-hours."]}}